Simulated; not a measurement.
{"formula": "La2PdIn2", "space_group": "C2/m", "property": "electric field gradients and quadrupole couplings", "method": {"name": "r²SCAN", "program": "our DFT code", "known_error": "In our tests on 74 crystals, 83 quadrupole couplings of various elements lay typically 10% from the measured ones, and within 25% four times in five, though small ones can be far off."}, "notes": ["The gradients are for atoms at rest. Vzz is the tensor's principal value of largest size. A coupling is the size of eQVzz/h, for the isotope's tabulated quadrupole moment Q (Stone, IAEA, INDC(NDS)-0833, 2021). A site's number counts its element's sites in the structure's order.", "Spin–orbit coupling is left out, which can move the gradients at and beside In. In our tests it moved some heavy elements' by next to nothing, and Bi's in Bi₂Se₃ by over half.", "The gradient at Pd is what is left of large parts that cancel. In our repeats of gradients over 0.3 × 10²¹ V/m² that passed our other checks, our DFT code's and VASP's sizes differed by over a quarter at 3 of 36 sites of Pd and 12 of 55 of Pt."], "caution": "Some of these results are doubtful; see the notes after them.", "values": {"sites": {"La1": {"Vzz_1e21_V_per_m2": 5.5, "asymmetry": 0.62, "isotope": "139La", "quadrupole_coupling_size_MHz": 27.4, "highest_NQR_line_MHz": 5.63}, "La2": {"Vzz_1e21_V_per_m2": 7.69, "asymmetry": 0.44, "isotope": "139La", "quadrupole_coupling_size_MHz": 38.3, "highest_NQR_line_MHz": 8.04}, "Pd": {"Vzz_1e21_V_per_m2": -14.5, "asymmetry": 0.72, "isotope": "105Pd", "quadrupole_coupling_size_MHz": 231, "highest_NQR_line_MHz": 64.0}, "In1": {"Vzz_1e21_V_per_m2": 10.0, "asymmetry": 0.3, "Vzz_axis": "along b", "isotope": "115In", "quadrupole_coupling_size_MHz": 187, "highest_NQR_line_MHz": 30.9}, "In2": {"Vzz_1e21_V_per_m2": -13.2, "asymmetry": 0.71, "Vzz_axis": "towards a neighbouring Pd", "isotope": "115In", "quadrupole_coupling_size_MHz": 246, "highest_NQR_line_MHz": 39.4}}}, "structure": {"cell": {"a": 12.467, "b": 4.052, "c": 13.075, "beta": 118.54}, "sites": [["La", "4i", 0.0745, 0, 0.3538], ["La", "4i", 0.2073, 0, 0.1183], ["Pd", "4i", 0.2804, 0, 0.7056], ["In", "4i", 0.3792, 0, 0.4074], ["In", "4i", 0.4768, 0, 0.1076]], "relaxed_in": "r²SCAN", "starting_structure": "a calculated one from the Alexandria database"}, "ground_state": {"method": "r²SCAN", "program": "our DFT code", "energy_above_hull_meV_per_atom": 84, "magnetic_order": "none"}, "notes_on_the_results": {"notes": ["By Löwdin's projections, In1's p orbital along the axis of Vzz holds 0.69 electrons, and the two across it 0.84 each on average; In2's p orbital along the axis of Vzz holds 0.88 electrons, and the two across it 0.72 each on average. These counts move charge from anions to cations, so they compare only between sites with like neighbours, and to about 0.03 electron. In our tests an imbalance of under 0.2 electron followed the gradient poorly.", "At La1, La2 and Pd, a coarser mesh of k-points may change the gradient by up to a quarter, or by 0.04 × 10²¹ V/m² where it is small.", "The remaining notes are on the crystal's structure and ground state.", "Started from a learned potential's guess instead, DFT relaxes the crystal into another form, with space group C2/m and 27.85 Å³ per atom, which is 6 meV per atom lower, and which the energy above the hull doesn't count."]}, "run_times": {"this_property": ["Our DFT code, r²SCAN single point with electric field gradients, 2 runs (10 atoms): 15 s (735 k-points) and 62 s (1,600 k-points) on 16 vCPUs.", "Our DFT code, r²SCAN single point (10 atoms, 320 k-points): 20 s on 16 vCPUs (AMD EPYC).", "Together these used 26 vCPU-minutes."]}}